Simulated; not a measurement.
{"formula": "LiAlPo2", "space_group": "I-42d", "property": "refractive index and optical absorption", "method": {"name": "r²SCAN with spin–orbit coupling, by independent particles, with the shift that would give HSE06's gap without the coupling, and without excitons, local fields or phonons", "program": "dft", "known_error": "In our tests it missed 15 measured gaps of compounds of Tl, Pb or Bi by 0.4 eV on average, mostly too low, and eight refractive indices were 4% too high."}, "notes": ["Each transition is smeared by 0.1 eV, which limits how well an onset is placed.", "The remaining notes are on the crystal's structure and ground state.", "Nearly all the compounds of Po from which the hull is built are copies of like elements' compounds, so a missing competing phase is likelier than usual.", "Without spin–orbit coupling, the gap in r²SCAN+rVV10 of a compound of Pb, Bi or Po can be far wider than the real one, as it is in PbTe and Bi₂Te₃.", "With spin–orbit coupling a gap in r²SCAN+rVV10 is usually too narrow, so it needn't be nearer the real one than the gap without."], "caution": "Some of these results are doubtful; see the notes after them.", "structure": {"cell": {"a": 6.551, "c": 12.133}, "sites": [["Li", "4a", 0, 0, 0], ["Al", "4b", 0, 0, 0.5], ["Po", "8d", 0.2629, 0.25, 0.125]], "relaxed_in": "r²SCAN+rVV10", "starting_structure": "a guess, made by putting other elements into another crystal's structure, with its cell estimated from like compounds, by learned potentials and a fit to DFT's volumes"}, "values": {"refractive_index_at_long_wavelengths": 2.76, "electronic_permittivity": 7.6, "refractive_index_at_589_nm": 3.25, "refractive_index_at_589_nm_by_polarisation": {"across c": 3.22, "along c": 3.31}, "birefringence_at_long_wavelengths": 0.044, "birefringence_at_589_nm": 0.09, "abbe_number": null, "onset_of_direct_absorption_at_1_per_μm_eV": 1.43, "onset_above_band_gap_eV": 0.12, "onset_of_direct_absorption_at_10_per_μm_eV": 2.3, "direct_absorption_at_589_nm_per_μm": 5.6, "efficiency_of_an_ideal_solar_cell_0.5_μm_thick_by_direct_absorption_percent": 29.2}, "ground_state": {"method": "r²SCAN+rVV10", "program": "dft", "energy_above_hull_meV_per_atom": 0, "magnetic_order": "none"}, "notes_on_the_results": {"notes": ["Every transition is moved up by 0.19 eV, which without the coupling would make the least direct gap 2.05 eV, as in HSE06. The coupling narrows r²SCAN's least direct gap by 0.73 eV, to 1.13 eV, which the shift makes 1.32 eV. It narrows r²SCAN's band gap by 0.73 eV, and the same change turns the 2.05 eV in HSE06 into 1.32 eV.", "The absorption at 589 nm is rough: near that height above the edge, a sum on this k-mesh without the coupling is up to 30% off the converged absorption. The absorption that is given below without the coupling is the converged one.", "Some polarisation reaches 1 per μm at 1.39 eV, and at 1.50 eV all of them do, a spread of 0.11 eV. By axis, it is first reached at 1.50 eV across c and 1.39 eV along c.", "Up to 8 eV, the mean ε₂, smoothed by 0.1 eV, has a peak of 11 at 4.4 eV.", "Light of 589 nm lies above the direct gap, so the index there is the real part of a complex one, which we haven't tested and which can change fast with the wavelength. The mean index rises by 0.1934 from 656 to 486 nm, for an Abbe number of 11.7, which doesn't count, since the crystal absorbs at or near those wavelengths.", "Sunlight (AM1.5G) offers 35.5 mA/cm² above the band gap of 1.32 eV, of which a film 500 nm thick on a mirror, with no reflection at its front, absorbs 31.1. With only the radiative loss of a perfect absorber with that gap, a film's efficiency would be 29.2%.", "Without the coupling, by the same functional and shift, absorption would reach 1 per μm at 2.19 eV, which is 0.14 eV above its band gap of 2.05 eV; the spread between polarisations would be 0.20 eV; at 589 nm the absorption would be 0.51 per μm and the index 3.04; a film's efficiency would be 18.0%."]}, "run_times": {"this_property": ["r²SCAN single point, 2 runs (8 atoms): 7 s (32 k-points) and 16 s (147 k-points) on 4 vCPUs (Intel Xeon).", "r²SCAN single point with band energies, 2 runs (8 atoms, 32 k-points): 9 s (bands at 3 k-points) and 37 s (bands at 39 k-points) on 4 vCPUs (Intel Xeon).", "HSE06 single point with band energies (8 atoms, 32 k-points, bands at 2 k-points): 29 s on 16 vCPUs (Intel Xeon).", "r²SCAN+SOC single point with band energies (8 atoms, 32 k-points, with a search for the band edges over many further k-points): 1.9 min on 16 vCPUs (Intel Xeon).", "r²SCAN+SOC single point with independent-particle optics (8 atoms, 75 k-points, 4,800-point k-mesh for the optics, 92 empty bands): 48 min on 16 vCPUs (Intel Xeon).", "r²SCAN single point with independent-particle optics (8 atoms, 75 k-points, 4,800-point k-mesh for the optics, 46 empty bands): 6.2 min on 16 vCPUs (Intel Xeon).", "r²SCAN single point with independent-particle optics (8 atoms, 75 k-points, 46 empty bands, k·p interpolation between the k-points): 2.5 min on 4 vCPUs (Intel Xeon).", "Together these used 15 vCPU-hours."]}}